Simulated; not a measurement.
{"formula": "Li4Ca2MgSi2N6", "space_group": "C2/m", "property": "spin–orbit splittings at the band edges", "method": {"name": "r²SCAN with spin–orbit coupling", "program": "dft", "known_error": "In our tests on 11 semiconductors with no atom heavier than tellurium, r²SCAN's split-off energies were typically 5% under the measured ones (in Carrier and Wei, arXiv:cond-mat/0403409), while its gaps are usually too narrow, and its spin splittings have had only one test against measurement (Sakano et al., arXiv:1205.3005)."}, "notes": ["The bands, and so the gap, were made self-consistent with spin–orbit coupling, with no atom moved.", "The crystal has an inversion, which with time reversal keeps every level twofold, so no band's spins are split.", "Coordinates of k are in the reciprocal axes of the conventional cell.", "The remaining notes are on the crystal's structure and ground state.", "The gap in r²SCAN is typically 20 to 30% too narrow, by our tests."], "values": {"r²SCAN_gap_without_the_coupling_eV": 3.8, "r²SCAN_gap_with_the_coupling_eV": 3.8, "valence_top_at": "near k = (0.25, 1, 0.21)", "conduction_bottom_at": "zone-boundary point k = (0, 1, 0)", "valence_spin_splitting_meV": 0, "valence_spin_splitting_coefficient_α_eV_Å": 0, "conduction_spin_splitting_meV": 0, "conduction_spin_splitting_coefficient_α_eV_Å": 0}, "structure": {"cell": {"a": 5.876, "b": 9.774, "c": 5.597, "beta": 94.88}, "sites": [["Li", "8j", 0.1611, 0.1711, 0.6244], ["Ca", "4g", 0, 0.3221, 0], ["Mg", "2a", 0, 0, 0], ["Si", "4i", 0.3213, 0, 0.3674], ["N", "4i", 0.378, 0, 0.6873], ["N", "8j", 0.1776, 0.1442, 0.2521]], "relaxed_in": "r²SCAN", "starting_structure": "a calculated one from the Materials Project"}, "ground_state": {"method": "r²SCAN", "program": "dft", "energy_above_hull_meV_per_atom": 0, "magnetic_order": "none"}, "notes_on_the_results": {"notes": ["Without the coupling, neither edge is a threefold level that lies clear of the other bands, so no split-off energy is given."]}, "run_times": {"this_property": ["r²SCAN+SOC single point with band energies (15 atoms, 60 k-points, with a search for the band edges over many further k-points): 13 s on 16 vCPUs (AMD EPYC)."]}}